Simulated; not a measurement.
{"formula": "MgTiO3", "space_group": "R3c", "property": "point defect", "of": {"defect": "Li on Mg's site"}, "method": {"name": "HSE06 supercell at one k-point, with the atoms held where r²SCAN left them after a search in PBEsol, and corrected for its size", "program": "VASP 6.6.1, with our DFT code for the band gap and the permittivities, and pydefect 0.10.1 for the correction", "known_error": "Only two deep acceptors' levels were checked, which were 0.06 and 0.13 eV deeper than measured; it binds localised holes less deeply than our study in r²SCAN, by up to 2 eV in the widest gaps."}, "notes": ["Charges from +3 to −1 were calculated, in a supercell of 80 atoms whose images lie 10.1 Å apart. There, at one mean-value k-point, away from Γ, VASP relaxed 14 defect structures with PBEsol, and then, with r²SCAN, the best at each charge that the defect held. A relaxation stops, often at its first step in the second functional, once it is predicted to gain under 4 meV more in the first or 8 meV in the second, and that gain is counted. One that runs out of steps may have up to 50 meV left. The size correction (after Kumagai and Oba) uses a static permittivity of 17 to 24 by axis.", "This Li has no valence electron left to give once the defect's charge is −1, so at +3 the further holes are on the host's atoms, some of which may have formed a new bond. Only the nearest neighbours are listed, so longer bonds may be left out.", "In such a compound of Ti, HSE06's gap may be too wide as well as too narrow, and the levels' depths err with it.", "The remaining notes are on the crystal's structure and ground state.", "In a wide-gap oxide of Ti, V, Nb, Ta, Mo or W, the gap in r²SCAN is typically 0 to 15% below the measured edge of absorption, by our tests."], "caution": "Some of these results are doubtful; see the notes after them.", "values": {"host_band_gap_eV": 5.11, "stable_charges": null, "transition_levels": [{"charges": "+3/-1", "above_valence_band_eV": null, "below_conduction_band_eV": null}]}, "structure": {"cell": {"a": 5.069, "c": 13.74}, "sites": [["Mg", "6a", 0, 0, 0], ["Ti", "6a", 0, 0, 0.2141], ["O", "18b", 0.0426, 0.3465, 0.2735]], "relaxed_in": "r²SCAN", "starting_structure": "a calculated one from the Materials Cloud three-dimensional crystals database, as copied in the data set Massive Atomic Diversity"}, "ground_state": {"method": "r²SCAN", "program": "our DFT code", "energy_above_hull_meV_per_atom": 21, "magnetic_order": "none"}, "notes_on_the_results": {"notes": ["VASP then ran HSE06 on five of the defect's structures and on the perfect cell, with the atoms held. Those are the states that were stable in r²SCAN or might become so, and the hybrid hasn't tested any other charge. The valence-band top is the perfect cell's highest level, moved by r²SCAN's step from its k-point to the true top, and the gap of 5.1 eV is HSE06's by our DFT code.", "The study in r²SCAN has these doubts. The closed shell at a charge of +1 came out unstable beside a stable open one, from whose structure it wasn't started. So a lower form or spin of it may have been missed, and its energy and levels aren't settled. By this method a hole also traps itself in the perfect crystal, by 0.64 eV, so no more than the rest of its depth binds it to the defect. The hybrid ran only on its structures, so a level beside a charge of +1 isn't settled here either.", "As the Fermi level rises through the gap, the defect's charge seems to go from +3 to −1. (+3/−1) isn't settled, and came out 0.96 eV above the valence-band top and 4.15 eV below the conduction-band bottom. It takes more than one electron at once (negative U), and there the charge +2 lies 0.04 eV higher, +1 lies 0.40 eV higher and 0 lies 0.11 eV higher.", "Counting from the valence-band top, the study from r²SCAN's energies, in the same gap, has (+3/+2) at 0.74 eV; (+2/0) unsettled at 0.81 eV; (0/−1) at 0.93 eV. That study's energy at a charge of 0 isn't plain r²SCAN's, whose self-interaction tends to spread a carrier. The trapped hole's energy is taken from its orbital, as calculated in the same structure without that carrier. Not all of that study's levels are settled.", "At a charge of −1, it has 6 O at 2.05 to 2.23 Å, where Mg had 6 O at 2.05 to 2.14 Å. At a charge of +3, it has 3 O at 1.82 to 1.88 Å, where Mg had 6 O at 2.05 to 2.14 Å (of which 3 O are now 2.45 to 2.72 Å away), and lies 0.9 Å off the site, and one O atom has moved 1.6 Å towards the defect's site.", "At a charge of +2, HSE06 leaves a force of 2.1 eV/Å, net of any in the perfect cell, on an atom of a localised state that misses being stable by 0.04 eV, so that state might gain up to some tenths of an eV by relaxing. With self-interaction taken out, the study in r²SCAN traps a hole 0.93 eV from the valence-band top, at a charge of 0. Methods can differ by half an eV or more on such a carrier, even on one structure.", "The remaining notes are on the crystal's structure and ground state.", "The crystal lies 21 meV per atom above another structure of this formula, a measured one (COD 9003758) in space group R-3."]}, "run_times": {"this_property": ["Our DFT code, r²SCAN single point (10 atoms, 108 k-points): 6 s on 4 vCPUs (AMD EPYC).", "Our DFT code, HSE06 single point with band energies (10 atoms, 4×4×4 k-mesh, bands at 4 k-points): 18 s on 16 vCPUs (AMD EPYC).", "Our DFT code, r²SCAN single point with band energies (10 atoms, 6×6×6 k-mesh, bands at 4 k-points): 10 s on 4 vCPUs (AMD EPYC).", "Our DFT code, r²SCAN DFPT Γ-point phonons, permittivity and Born charges with their ground state (10 atoms, 108 k-points, further k-points of its own for the field's response): 14 s on 16 vCPUs (AMD EPYC).", "pydefect, finite-size charge corrections, 26 runs: 2 to 4 s each on 4 vCPUs, summing to 71 s.", "Its runs, timed or not, include those on the perfect crystal, and the semilocal search for the defect's structures."]}}